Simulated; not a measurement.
{"formula": "Y2MnIr3", "space_group": "P6_3/mmc", "property": "Bader charges", "method": {"name": "r²SCAN, with Bader's analysis of the density", "program": "our DFT code", "known_error": "In our tests on over 100 crystals, our DFT code's and VASP's mean charges of an element differed by 0.01 e in the median, and by about 0.3 e at most, in perchlorates, where our DFT code's match a calculation with all the electrons."}, "notes": ["A Bader charge is not an oxidation state: in a salt it's usually smaller, and in an alloy it also counts how the atoms share the space.", "Our own script averages the atoms' charges, and gives any maximum of the density on a bond between two like atoms of a non-metal or metalloid to those atoms.", "Electrons between the atoms, as in an electride, count as an atom's unless the density has a maximum there.", "The values leave out spin–orbit coupling.", "The remaining notes are on the crystal's structure and ground state.", "A non-collinear magnetic order, of which none was calculated, may be lower.", "r²SCAN can give a metal moments that are too large, or that the real one lacks, and can choose the wrong order."], "caution": "The crystal's structure or ground state is in some doubt; see the notes after the results.", "structure": {"cell": {"a": 5.474, "c": 8.228}, "sites": [["Y", "4f", "1/3", "2/3", 0.0638], ["Mn", "2a", 0, 0, 0], ["Ir", "6h", 0.8312, 0.6624, 0.25]], "relaxed_in": "r²SCAN", "starting_structure": "a calculated one from the Alexandria database"}, "values": {"mean_charges_e": {"Y": 1.66, "Mn": 0.57, "Ir": -1.3}, "mean_basin_volumes_Å3": {"Y": 14.2, "Mn": 12.2, "Ir": 22.1}}, "ground_state": {"method": "r²SCAN", "program": "our DFT code", "energy_above_hull_meV_per_atom": 18, "magnetic_order": "antiferromagnetic"}, "notes_on_the_results": {"notes": ["The remaining notes are on the crystal's structure and ground state.", "The crystal lies 18 meV per atom above another structure of this formula, one built by analogy with a form of Y₂NiIr₃, in space group R-3m.", "In its magnetic order, a distortion shifts atoms by up to 0.03 Å, which is averaged out in the structure that is given."]}, "run_times": {"this_property": ["Our DFT code, r²SCAN single point with Bader charges (24 atoms, 300 k-points, spin-polarised): 3.2 min on 16 vCPUs (Intel Xeon)."]}}